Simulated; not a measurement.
{"formula": "Rb2SnI3Br", "space_group": "Immm", "property": "band gap", "method": {"name": "HSE06, without phonons or spin–orbit coupling, but for the values that name the coupling", "program": "dft", "known_error": "In our tests on 31 oxides and halides of Zn, Cd, Ga, In, Ge, Sn or Sb, HSE06's gap was nearly always narrower than the measured one, by 0.55 eV on average."}, "notes": ["The change that spin–orbit coupling makes to the gap is from HSE06 made self-consistent with it.", "If this is a halide perovskite, its gap with the coupling is far too narrow: in our tests by 0.5 eV with germanium, and in static cubic cells by 1.1 to 2.1 with tin and 1.5 with lead.", "Coordinates of k are in the reciprocal axes of the conventional cell."], "values": {"band_gap_eV": 1.21, "gap_type": "direct", "valence_top_at": "zone-boundary point k = (0.5, 0.5, 0)", "conduction_bottom_at": "zone-boundary point k = (0.5, 0.5, 0)", "least_direct_gap_eV": 1.21, "band_gap_with_spin_orbit_eV": 1.05, "least_direct_gap_with_spin_orbit_eV": 1.05}, "structure": {"cell": {"a": 5.724, "b": 6.067, "c": 18.472}, "sites": [["Rb", "4i", 0, 0, 0.3643], ["Sn", "2a", 0, 0, 0], ["I", "2d", 0.5, 0, 0.5], ["I", "4i", 0, 0, 0.1702], ["Br", "2b", 0, 0.5, 0.5]], "relaxed_in": "r²SCAN+rVV10", "starting_structure": "a calculated one from the Alexandria database"}, "ground_state": {"method": "r²SCAN+rVV10", "program": "dft", "energy_above_hull_meV_per_atom": 54, "band_gap_eV": 0.95, "band_gap_with_spin_orbit_eV": 0.8, "magnetic_order": "none"}, "run_times": {"this_property": ["HSE06 single point with band energies, 2 runs (7 atoms): 14 s (15 k-points, bands at 1 k-point) and 38 s (64 k-points, bands at 2 k-points) on 16 vCPUs (Intel Xeon).", "HSE06+SOC single point with band energies (7 atoms, 15 k-points, bands at 1 k-point): 39 s on 16 vCPUs (Intel Xeon).", "Together these used 24 vCPU-minutes."]}}